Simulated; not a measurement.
{"formula": "MnAl2Te4", "space_group": "I-42m", "property": "quasiparticle band gap", "method": {"name": "G₀W₀ from r²SCAN, without phonons or spin–orbit coupling, but for the values that name the coupling", "program": "VASP 6.6.1", "known_error": "In our tests on 16 magnetic insulators of 3d metals, G₀W₀ from r²SCAN missed the measured gap, mostly an optical one, by 0.35 eV on average and by 1.1 at worst, and was usually too narrow."}, "notes": ["Whether the gap is direct is judged in the zone of the magnetic cell, which is twice as large as the crystal's primitive cell and folds its bands.", "VASP gives the quasiparticle levels, in the ground state's magnetic order, and our own scripts extrapolate them in k-points and basis and interpolate them between k-points.", "The remaining notes are on the crystal's structure and ground state.", "A real form can lie above another if it is made at high pressure or temperature. DFT can also misrank two forms, as r²SCAN puts rutile above anatase, and hcp Co above bcc.", "r²SCAN+rVV10 can choose the wrong magnetic order, or give one to a crystal that really has none."], "caution": "The crystal's structure or ground state is in some doubt; see the notes after the results.", "values": {"band_gap_eV": 2.42, "gap_type": "indirect", "least_direct_gap_eV": 2.62, "numerical_error_eV": 0.16, "band_gap_with_spin_orbit_eV": 2.21, "band_gap_in_r²SCAN_eV": 1.42, "quasiparticle_weight_at_valence_top": 0.76, "quasiparticle_weight_at_conduction_bottom": 0.74}, "structure": {"cell": {"a": 5.928, "c": 12.443}, "sites": [["Mn", "2a", 0, 0, 0], ["Al", "4d", 0, 0.5, 0.25], ["Te", "8i", 0.2306, 0.2306, 0.3783]], "relaxed_in": "r²SCAN+rVV10", "starting_structure": "a calculated one from the Materials Project"}, "ground_state": {"method": "r²SCAN+rVV10", "program": "our DFT code", "energy_above_hull_meV_per_atom": 10, "band_gap_eV": 1.41, "band_gap_with_spin_orbit_eV": 1.24, "magnetic_order": "antiferromagnetic"}, "notes_on_the_results": {"notes": ["By their charge within the atoms' spheres, the states at the top are 31% Te p and 12% Mn d, and those at the bottom 29% Mn d and 11% Al s. At the top and the bottom, most of the charge lies between the spheres. At the k-points that were calculated, the lowest empty level with 35% or more of its charge in d orbitals lies 0.24 eV above the bottom. It has 38% in them, with most on Mn. In r²SCAN that margin is 0.17 eV. The bands are mixed, so counting d levels from another share moves G₀W₀'s margin, to 0.00 eV from 30% and 0.80 eV from 50%. In these runs r²SCAN's own gap is 1.42 eV. The electrons' permittivity ε∞, in the RPA on r²SCAN's orbitals, is 6.8 on the finest mesh. The quasiparticles' weights Z are 0.76 at the top and 0.74 at the bottom.", "Convergence: meshes of 3 and 8 k-points, with the screening and the empty bands cut off at 100 eV, put the two edge states 2.44 eV apart. Extrapolating the mesh changes that by +0.01 eV, and extrapolating the basis by −0.04 eV. These steps are numerical, and only their sum is G₀W₀'s gap. The basis's effect was found on a coarse mesh, in the chemical cell with parallel spins, with cutoffs of up to 370 eV, and carried to these states by a fit on their orbitals. The gap's numerical error is about ±0.16 eV, mostly from the basis.", "With spin–orbit coupling and the spins along c, the gap is 2.21 eV and the lowest empty d level lies 0.26 eV above the bottom. The shifts are those of like states in self-consistent r²SCAN+U, at the edges' k-points and others near them in energy. That run has a U of 4 eV, starts from the collinear filling of the d orbitals, and tries no other.", "The remaining notes are on the crystal's structure and ground state.", "The crystal lies 10 meV per atom above another structure of this formula, one built by analogy with a form of MnIn₂Te₄, in space group I-4."]}, "run_times": {"this_property": ["Our DFT code, r²SCAN+rVV10 single point with band energies (14 atoms, 128 k-points, bands at 1 k-point, spin-polarised): 19 s on 16 vCPUs (AMD EPYC)."]}}